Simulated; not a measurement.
{"material": "amorphous Ti₀.₉Hf₀.₁O₂ on monolayer MoS₂", "family": "amorphous insulators on monolayer channels", "design": {"channel": "MoS2", "host": "Ti", "guest": "Hf", "share": 0.1, "nitrogen": 0}, "what": "one cell of amorphous Ti₀.₉Hf₀.₁O₂", "formula": "Hf3Ti31O68", "method": "Quenched from the melt with the learned potential PET-MAD, which also gave the vibrations, and relaxed with its cell in r²SCAN (our DFT code). The gap with vibrations is from one snapshot, so its difference from the gap at rest is noisy. A gap is at Γ. It passes over one filled level for every 20 anions, and up to as many empty ones that are spread over fewer than ten atoms. The number of empty levels that are passed over is 0 in r²SCAN, 0 in HSE06, and in dielectric-dependent PBE0 0 at rest and 1 in the snapshot. So those four gaps may not all end on the same level. With no empty level passed over in each, and the same filled ones, the gaps would be 3.39, 4.58, 5.28 and 4.84 eV. Our DFT code is version 0.2.0, and VASP is version 6.6.1, in our patched build r10. PET-MAD gives forces in two ways, as the gradient of its energy and by a quicker direct prediction, which needn't agree with it. This cell was quenched with the gradient, and the glasses in the method's own check against measurements with the direct forces. The optical permittivity is from r²SCAN in VASP.", "check_against_measurements": {"summary": "This method failed its check, against 20 barriers for holes by photoemission on MoS₂ and WS₂ of one or more layers. A change of insulator was 1.31 eV off (root mean square), where 0.5 was allowed and predicting no change gives 1.28. The values were 1.0 eV off, and the worst, one each of TiO₂ and ZnO, 2.5 eV. Three changes of channel on silica were 0.95 eV off, against 0.57. Six conduction edges by internal photoemission were from 0.4 eV too low to 1.4 eV too high. These figures are from before hydrogen was tethered to the anions in the melt. The channel's gap, which the barrier for electrons subtracts, is unchecked, as are the density, the permittivity and the bonds.", "properties": {}}, "caveats": ["By our own rule, a cell is partly crystallised if its cations' strongest Bragg peak is over half a perfect crystal's. Glassy ones have 0.15 to 0.4 of it, and some lie between.", "The hybrid's gaps of these glasses can miss those of real films by about 2 eV either way. Silica's is 9.9 eV against a measured 8.9 (Afanas'ev and Stesmans, 2000)."], "quench_ps": 14.4, "partly_crystallised": false, "density_g_cm3": 3.487, "optical_permittivity_zz": 4.104, "gap_ev": {"r2scan": 3.386, "hse06": 4.577, "dielectric_dependent_pbe0": 5.282, "dielectric_dependent_pbe0_with_vibrations": 5.045}, "cations": {"Hf": {"anions_around": 5.667, "median_bond_angstrom": 2.083}, "Ti": {"anions_around": 4.839, "median_bond_angstrom": 1.842}}, "largest_force_left_ev_angstrom": 0.025, "structure_from_learned_potential": {"lattice_angstrom": [[11.443, 0.0, 0.0], [0.0, 11.443, 0.0], [0.0, 0.0, 11.443]], "sites_fractional": [["O", 0.5242, 0.5996, 0.9634], ["O", 0.573, 0.7707, 0.7845], ["O", 0.5857, 0.1792, 0.6881], ["O", 0.0968, 0.3685, 0.0636], ["Ti", 0.7149, 0.8263, 0.1824], ["Ti", 0.0125, 0.7514, 0.5876], ["O", 0.7067, 0.5676, 0.4332], ["Ti", 0.25, 0.1696, 0.7136], ["O", 0.9323, 0.6269, 0.4788], ["O", 0.0339, 0.9041, 0.6546], ["Ti", 0.4426, 0.9996, 0.3059], ["O", 0.2144, 0.2651, 0.4451], ["Ti", 0.6676, 0.3617, 0.6861], ["O", 0.6921, 0.1475, 0.8834], ["O", 0.0847, 0.1776, 0.689], ["Ti", 0.8302, 0.596, 0.0953], ["Ti", 0.261, 0.7507, 0.0481], ["Ti", 0.4836, 0.0859, 0.5866], ["O", 0.2333, 0.1404, 0.0385], ["Ti", 0.5567, 0.9968, 0.0908], ["O", 0.4959, 0.9401, 0.6363], ["Ti", 0.9943, 0.8621, 0.0521], ["O", 0.1583, 0.7209, 0.5409], ["Hf", 0.9722, 0.4724, 0.3954], ["O", 0.8875, 0.1179, 0.5606], ["O", 0.9893, 0.3721, 0.5437], ["O", 0.7781, 0.7664, 0.3124], ["O", 0.3811, 0.1574, 0.8217], ["O", 0.6153, 0.8555, 0.0201], ["O", 0.3023, 0.3095, 0.2111], ["O", 0.733, 0.9938, 0.1409], ["O", 0.5339, 0.1271, 0.2033], ["O", 0.8881, 0.5288, 0.2296], ["Ti", 0.5875, 0.4626, 0.4013], ["O", 0.6023, 0.3911, 0.5448], ["O", 0.8254, 0.2322, 0.144], ["O", 0.9723, 0.0104, 0.099], ["O", 0.8052, 0.2692, 0.7014], ["O", 0.3919, 0.8662, 0.3786], ["O", 0.7528, 0.4621, 0.0704], ["Ti", 0.5112, 0.6158, 0.1515], ["Ti", 0.2933, 0.6371, 0.5661], ["Ti", 0.796, 0.373, 0.2085], ["Hf", 0.3275, 0.027, 0.9491], ["O", 0.4367, 0.6926, 0.5259], ["O", 0.389, 0.7088, 0.1392], ["O", 0.8736, 0.0351, 0.3341], ["Ti", 0.5056, 0.761, 0.4009], ["O", 0.9561, 0.5814, 0.9971], ["Ti", 0.2662, 0.3931, 0.3745], ["Ti", 0.7662, 0.107, 0.751], ["O", 0.5124, 0.0764, 0.4336], ["O", 0.283, 0.5037, 0.4882], ["O", 0.7537, 0.4893, 0.7159], ["O", 0.6673, 0.6708, 0.1271], ["O", 0.4772, 0.4617, 0.1251], ["O", 0.9084, 0.0756, 0.8061], ["O", 0.2728, 0.3277, 0.6973], ["Ti", 0.1739, 0.2491, 0.1321], ["Ti", 0.938, 0.9949, 0.4712], ["O", 0.7651, 0.6728, 0.8941], ["O", 0.1273, 0.4543, 0.3224], ["O", 0.6415, 0.3708, 0.275], ["Hf", 0.4833, 0.2957, 0.203], ["O", 0.2068, 0.6109, 0.9952], ["O", 0.9731, 0.6638, 0.7151], ["O", 0.3248, 0.1106, 0.5906], ["O", 0.3033, 0.8535, 0.9394], ["Ti", 0.8587, 0.0817, 0.1833], ["Ti", 0.044, 0.9891, 0.785], ["O", 0.5675, 0.3676, 0.8194], ["O", 0.8664, 0.3465, 0.3477], ["O", 0.3463, 0.428, 0.9117], ["O", 0.722, 0.9622, 0.6935], ["O", 0.8988, 0.8399, 0.4948], ["O", 0.4057, 0.9659, 0.123], ["Ti", 0.6261, 0.8463, 0.6534], ["O", 0.3042, 0.0747, 0.305], ["O", 0.6346, 0.8085, 0.4857], ["Ti", 0.6185, 0.7272, 0.9265], ["O", 0.5746, 0.8787, 0.2525], ["Ti", 0.2538, 0.4551, 0.7829], ["O", 0.0871, 0.1797, 0.2467], ["O", 0.1987, 0.0372, 0.8174], ["O", 0.8632, 0.7796, 0.0985], ["O", 0.5189, 0.6125, 0.3165], ["O", 0.4413, 0.3856, 0.3594], ["Ti", 0.1748, 0.1291, 0.3705], ["Ti", 0.5405, 0.1965, 0.8651], ["Ti", 0.7829, 0.7068, 0.4592], ["Ti", 0.9554, 0.2471, 0.6272], ["O", 0.1306, 0.8112, 0.1168], ["Ti", 0.8209, 0.6299, 0.749], ["O", 0.7545, 0.7194, 0.6385], ["O", 0.0909, 0.0194, 0.4455], ["O", 0.1033, 0.4557, 0.83], ["O", 0.296, 0.5913, 0.716], ["O", 0.0205, 0.8792, 0.8971], ["Ti", 0.0897, 0.5044, 0.9807], ["O", 0.5075, 0.0507, 0.9482], ["Ti", 0.4926, 0.4365, 0.9551], ["O", 0.5113, 0.2793, 0.0147]]}, "structure_after_r2scan": {"lattice_angstrom": [[11.357, -0.073, -0.046], [-0.073, 11.324, -0.09], [-0.046, -0.09, 11.507]], "sites_fractional": [["O", 0.5209, 0.5999, 0.9647], ["O", 0.5678, 0.7713, 0.7807], ["O", 0.5904, 0.1835, 0.6857], ["O", 0.0935, 0.3655, 0.0601], ["Ti", 0.7142, 0.8239, 0.1853], ["Ti", 0.0153, 0.7486, 0.5901], ["O", 0.7094, 0.57, 0.4267], ["Ti", 0.252, 0.1723, 0.7103], ["O", 0.9349, 0.6315, 0.4756], ["O", 0.0374, 0.8986, 0.6643], ["Ti", 0.4405, 0.9996, 0.3074], ["O", 0.2143, 0.2699, 0.446], ["Ti", 0.667, 0.3593, 0.6862], ["O", 0.6968, 0.144, 0.8783], ["O", 0.0915, 0.2002, 0.6821], ["Ti", 0.8239, 0.5898, 0.084], ["Ti", 0.2552, 0.7469, 0.0436], ["Ti", 0.4838, 0.0897, 0.5862], ["O", 0.2344, 0.1389, 0.0392], ["Ti", 0.5545, 0.9958, 0.0927], ["O", 0.4975, 0.943, 0.6335], ["Ti", 0.994, 0.8567, 0.0605], ["O", 0.1637, 0.7219, 0.5472], ["Hf", 0.9695, 0.4778, 0.3869], ["O", 0.8831, 0.1197, 0.5733], ["O", 0.9853, 0.3805, 0.5357], ["O", 0.7847, 0.7742, 0.3145], ["O", 0.3866, 0.1506, 0.8175], ["O", 0.6112, 0.8508, 0.024], ["O", 0.2993, 0.3107, 0.2112], ["O", 0.7323, 0.9921, 0.1446], ["O", 0.5325, 0.1261, 0.2064], ["O", 0.8875, 0.5277, 0.2184], ["Ti", 0.5885, 0.4618, 0.4021], ["O", 0.6056, 0.3898, 0.5433], ["O", 0.8258, 0.2304, 0.1366], ["O", 0.9742, 0.0077, 0.1061], ["O", 0.8107, 0.2763, 0.7081], ["O", 0.3888, 0.8656, 0.3798], ["O", 0.7378, 0.4569, 0.0662], ["Ti", 0.5074, 0.6177, 0.1531], ["Ti", 0.3004, 0.641, 0.5737], ["Ti", 0.7926, 0.3716, 0.2029], ["Hf", 0.327, 0.0265, 0.947], ["O", 0.4447, 0.6979, 0.5331], ["O", 0.3814, 0.7069, 0.136], ["O", 0.8692, 0.0453, 0.3385], ["Ti", 0.5049, 0.7626, 0.4013], ["O", 0.9446, 0.5647, 0.9795], ["Ti", 0.2662, 0.3983, 0.3744], ["Ti", 0.7777, 0.1073, 0.7479], ["O", 0.5136, 0.0777, 0.4342], ["O", 0.2873, 0.5081, 0.4911], ["O", 0.7513, 0.493, 0.7161], ["O", 0.6666, 0.6665, 0.1344], ["O", 0.4745, 0.4618, 0.126], ["O", 0.9179, 0.0758, 0.8111], ["O", 0.2952, 0.3291, 0.6958], ["Ti", 0.1712, 0.2486, 0.1314], ["Ti", 0.9329, 0.0022, 0.4741], ["O", 0.7606, 0.6741, 0.8968], ["O", 0.1273, 0.4592, 0.3212], ["O", 0.6398, 0.3689, 0.2742], ["Hf", 0.4811, 0.2956, 0.2021], ["O", 0.1978, 0.6077, 0.9832], ["O", 0.9744, 0.6593, 0.7148], ["O", 0.3227, 0.1085, 0.5874], ["O", 0.2947, 0.8528, 0.9366], ["Ti", 0.8597, 0.083, 0.1859], ["Ti", 0.0443, 0.9768, 0.7981], ["O", 0.5708, 0.3663, 0.8225], ["O", 0.8648, 0.3464, 0.3404], ["O", 0.3468, 0.423, 0.9156], ["O", 0.7262, 0.9615, 0.6932], ["O", 0.9022, 0.8453, 0.4991], ["O", 0.4033, 0.9629, 0.1224], ["Ti", 0.6258, 0.8459, 0.6512], ["O", 0.3023, 0.0757, 0.3061], ["O", 0.6389, 0.8129, 0.4846], ["Ti", 0.6122, 0.728, 0.9213], ["O", 0.5731, 0.873, 0.2566], ["Ti", 0.262, 0.454, 0.7831], ["O", 0.0838, 0.181, 0.2472], ["O", 0.1942, 0.0432, 0.8174], ["O", 0.8621, 0.7722, 0.0995], ["O", 0.5127, 0.6137, 0.3175], ["O", 0.4408, 0.3857, 0.3593], ["Ti", 0.1724, 0.1329, 0.3707], ["Ti", 0.5457, 0.194, 0.8647], ["Ti", 0.7848, 0.7135, 0.459], ["Ti", 0.9576, 0.2601, 0.6266], ["O", 0.1302, 0.8037, 0.1237], ["Ti", 0.8203, 0.6333, 0.7513], ["O", 0.7573, 0.7218, 0.6388], ["O", 0.0873, 0.0278, 0.4523], ["O", 0.1074, 0.4406, 0.8205], ["O", 0.3062, 0.5938, 0.7219], ["O", 0.0187, 0.8651, 0.906], ["Ti", 0.0835, 0.4947, 0.968], ["O", 0.5093, 0.0492, 0.9509], ["Ti", 0.4954, 0.4337, 0.9578], ["O", 0.515, 0.2767, 0.016]]}, "run_times": ["r²SCAN and HSE06 on the channel in our DFT code, 2 runs (3 to 12 atoms): 8 to 30 s each on 16 vCPUs (AMD EPYC, Intel Xeon).", "melt and quench of the film with PET-MAD, 16 runs (126 atoms): 794 to 2,657 s each on 4 vCPUs (AMD EPYC, Intel Xeon).", "relaxation of the sheet on the film with PET-MAD and D3, 16 runs (162 atoms): 258 to 628 s each on 4 vCPUs (AMD EPYC, Intel Xeon).", "r²SCAN+rVV10 relaxation of the stack in our DFT code, 16 runs (162 atoms): 73 to 143 s each on 16 vCPUs (AMD EPYC, Intel Xeon).", "melt, quench and vibrations of the glass with PET-MAD, on its energy's gradient, 6 runs (102 atoms): 3,449 to 3,551 s each on 4 vCPUs (AMD EPYC).", "r²SCAN relaxation of the glass in our DFT code, 6 runs (102 atoms): 128 to 396 s each on 16 vCPUs (AMD EPYC, Intel Xeon).", "levels of the glass in our DFT code, once with HSE06 and twice with dielectric-dependent PBE0, 6 runs (102 atoms): 291 to 776 s each on 16 vCPUs (AMD EPYC, Intel Xeon)."]}